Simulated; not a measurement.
{"formula": "Ag3InF6", "space_group": "R-3c", "property": "large polarons", "method": {"name": "r²SCAN, by Fröhlich's model and Feynman's solution of it, from the band masses, the Born charges and the vibrations at Γ", "program": "dft", "known_error": "In our tests on six simple semiconductors and halides, the electrons' coupling lay within 20% of the value that follows from measurements in five (listed by Devreese, arXiv:cond-mat/0004497) and was half of it in CuCl (whose measured phonon we took from memory), and holes, edges of d or f bands and compounds of Pb, Bi or Po weren't tested."}, "notes": ["Spin–orbit coupling is left out. Where an edge is made of the levels of In, other than s levels, it can change that carrier's mass severalfold, and the other values change with the mass.", "Masses are in electron masses, at the polar phonons' energy from each band edge, and α is the Fröhlich coupling. The model leaves out short-range forces, which can trap a carrier whatever its α.", "Here k is in the reciprocal vectors of the cell that is given.", "The remaining notes are on the crystal's structure and ground state.", "r²SCAN puts Cu's and Ag's filled d levels too high, so such a compound's gap is typically 1 to 2 eV too narrow, and can close."], "caution": "Some of these results are doubtful; see the notes after them.", "values": {"electron_frohlich_coupling": 3.2, "electron_polaron_binding_meV": 110, "electron_polaron_mass_m_e": 0.92, "hole_frohlich_coupling": null, "hole_polaron_binding_meV": null, "hole_polaron_mass_m_e": null, "mean_longitudinal_polar_phonon_meV": 33}, "structure": {"cell": {"a": 9.885, "c": 11.157}, "sites": [["Ag", "18e", 0.2243, 0, 0.25], ["In", "6b", 0, 0, 0], ["F", "36f", -0.0033, 0.1652, 0.6138]], "relaxed_in": "r²SCAN", "starting_structure": "a calculated one from the Open Quantum Materials Database"}, "ground_state": {"method": "r²SCAN", "program": "dft", "energy_above_hull_meV_per_atom": 33, "magnetic_order": "none"}, "notes_on_the_results": {"notes": ["ε∞ is 2.78 and ε₀ is 7.17, and 1/ε∞ − 1/ε₀, as a mean over directions, is 0.220. The longitudinal polar modes that screen most lie between 16 and 58 meV. One mean stands for them only roughly.", "Electrons, at Γ: the conductivity mass is 0.47, and α uses ⟨√m⟩² = 0.47. Summed over the polar modes, α is 3.20, and with a mean phonon of 33 meV the length √(ħ/2mω) is 15.7 Å. The polaron is bound by 110 meV, and its mass is 0.92.", "Holes, at Γ: the conductivity mass is 7.9, and α uses ⟨√m⟩² = 7.8, over 2 bands. Summed over the polar modes, α is 13.11, and with a mean phonon of 33 meV the length √(ħ/2mω) is 3.9 Å. The polaron is bound by 694 meV, and its mass is 3800. The bands' mixing, which is left out, would make the polaron heavier. By direction and band, the masses run from about 4.6 to 15 or more, so one mass stands for them only roughly. The polaron's binding and mass are unsure, since so strongly coupled a carrier may well trap itself and hop, which a large polaron's model doesn't describe. None of these numbers for the holes counts as a value, since in r²SCAN another valley at the zone-boundary point k = (0.5, 0.5, 0), or a flat stretch of the band, lies within 0.05 eV of their edge, and the model leaves that out.", "The lowest vibration at Γ, at 5 cm⁻¹, is too near zero to tell whether the crystal would distort.", "With so narrow a calculated gap, ε∞ and a light band's mass can be far off, and the polarons' values with them.", "The remaining notes are on the crystal's structure and ground state.", "Another structure of this formula, one from the Materials Project in space group P2_1/c, lies 20 meV per atom below the crystal."]}, "run_times": {"this_property": ["r²SCAN DFPT Γ-point phonons, permittivity and Born charges with their ground state (20 atoms, 108 k-points, further k-points of its own for the field's response): 2.7 min on 16 vCPUs (AMD EPYC).", "r²SCAN single point with band energies (20 atoms, 32 k-points, bands at 56 k-points): 9 s on 16 vCPUs (AMD EPYC).", "r²SCAN single point with band energies, 3 runs (20 atoms, 32 k-points): from 14 s (bands at 17 k-points) to 19 s (bands at 25 k-points) on 4 vCPUs (AMD EPYC), summing to 52 s.", "Together these used 49 vCPU-minutes."]}}